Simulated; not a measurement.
{"formula": "Sc2V2O7", "space_group": "Fd-3m", "property": "magnetic ground state among collinear orders", "method": {"name": "r²SCAN+U (U = 1 eV on V)", "program": "dft", "known_error": "On oxides and halides with a U in our tests, it told rightly whether a magnet has a net moment or is an antiferromagnet in 158 of 184, missed measured ordered moments by 0.3 μB on average, and gave an order to 10 of 11 that really have none. Its competing phases and elements may have used one too. Put on one zero, their energies agreed within 0.13 meV per atom in nine of ten, but about one magnetic run in fifty ended in another state."}, "notes": ["The moments are spins alone, and a site's is that within a sphere whose radius is about 0.4 of its atom's shortest bond.", "A U can give moments to a compound with one d electron that really has none, as it does the metal SrVO₃, and VO₂, whose ions really pair."], "caution": "Some of these results are doubtful; see the notes after them.", "structure": {"origin_choice": 2, "cell": {"a": 9.694}, "sites": [["Sc", "16c", 0, 0, 0], ["V", "16d", 0.5, 0.5, 0.5], ["O", "8a", 0.125, 0.125, 0.125], ["O", "48f", 0.4128, 0.125, 0.125]], "relaxed_in": "r²SCAN+U (U = 1 eV on V)", "starting_structure": "a calculated one from the Alexandria database"}, "values": {"magnetic_order": "ferromagnetic", "kind_of_order_is_decided_in_this_method": true, "net_moment_μB_per_formula_unit": 2.0, "magnetisation_T": 0.2, "site_moments_μB": {"V": 0.82}, "list_of_orders": [{"order": "parallel spins", "energy_meV_per_magnetic_atom": 0}, {"order": "spins opposed in 1/4 of the V–V pairs at 3.43 Å and half at 5.94 Å", "energy_meV_per_magnetic_atom": 5.1}, {"order": "spins opposed in 1/3 of the V–V pairs at 3.43 Å and 2/3 at 5.94 Å", "energy_meV_per_magnetic_atom": 6.8}, {"order": "spins opposed in 2/3 of the V–V pairs at 3.43 Å and 2/3 at 5.94 Å", "energy_meV_per_magnetic_atom": 12.7}]}, "ground_state": {"method": "r²SCAN+U", "program": "dft", "energy_above_hull_meV_per_atom": 56}, "notes_on_the_results": {"notes": ["By their coarse meshes of k-points, the list's energies can be several meV off.", "Another structure of this formula, one from the Materials Project in space group C2/m, lies 38 meV per atom below the crystal.", "This is the lowest state found from six collinear starts. The list's distances and energies, per V, are from rougher runs with fewer k-points, on the structure relaxed from parallel spins. With the full k-points, and relaxed only where that promised a gain, the best other state lies 5.1 meV per V higher. The gap depends on the magnetic order: on the k-points of the final runs in r²SCAN+U, an order with opposed spins at +5.1 meV per V has a gap about 0.4 eV wider than the given order's. The list leaves out further states, from +13.0 up.", "The electrons with a U may settle in several states, and this is the lowest that a search found in this cell."]}}